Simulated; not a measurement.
{"formula": "Mg2NiZn2", "space_group": "C2/c", "property": "plasma frequency and Fermi velocity", "method": {"name": "r²SCAN", "program": "The DFT code and BoltzTraP2 26.3.1", "known_error": "In our tests on 28 metals, its plasma frequencies missed the measured ones by 13% in the median and were mostly too high, most of all in the magnets Fe and FeSn, at 1.7 and 2.6 times the measured."}, "notes": ["BoltzTraP2 interpolated the bands from 7281 irreducible k-points. The sums over the Fermi surface are at 300 K, without spin–orbit coupling. The plasma frequency is Drude's, unscreened. All electrons are taken to have one mean free path λ, which isn't calculated. Correlations that make electrons heavier are left out."], "values": {"plasma_frequency_eV": 5.12, "rms_fermi_velocity_1e5_m_per_s": 6.66, "resistivity_times_mean_free_path_1e-16_ohm_m2": 13.7, "lowest_plasma_frequency_eV": 4.69, "highest_plasma_frequency_eV": 5.33, "resistivity_times_mean_free_path_along_best_axis_1e-16_ohm_m2": 12.7, "resistivity_times_mean_free_path_along_worst_axis_1e-16_ohm_m2": 16.1}, "structure": {"cell": {"a": 8.969, "b": 5.266, "c": 6.968, "beta": 106.36}, "sites": [["Mg", "8f", 0.1558, 0.1165, 0.1398], ["Ni", "4e", 0, 0.7051, 0.25], ["Zn", "8f", 0.1206, 0.3737, 0.4848]], "relaxed_in": "r²SCAN", "starting_structure": "a calculated one from the Alexandria database"}, "ground_state": {"method": "r²SCAN", "program": "dft", "energy_above_hull_meV_per_atom": 99, "magnetic_order": "none"}, "notes_on_the_results": {"notes": ["The plasma frequency is 5.33 eV at 7° from c, 5.32 along b and 4.69 at 7° from the normal to the bc plane, with a root mean square of 5.12. On their own k-mesh, these sums have 0.36 states per eV and atom at the Fermi level.", "The resistivity times λ is 12.7 × 10⁻¹⁶ Ω m² along b, 12.8 at 18° from c and 16.1 at 18° from the normal to the bc plane, with a harmonic mean of 13.7."]}, "run_times": {"this_property": ["r²SCAN single point with band energies, 13 runs (10 atoms, 300 k-points): from 10 s (bands at 140 k-points) to 29 s (bands at 1,820 k-points) on 16 vCPUs (AMD EPYC), summing to 4.2 min.", "BoltzTraP2, band interpolation and Boltzmann transport, 4 runs (10 atoms): from 10 s (7 bands, 140 irreducible k-points) to 39 s (7 bands, 2,658 irreducible k-points) on 4 vCPUs (Intel Xeon), summing to 76 s.", "BoltzTraP2, band interpolation and Boltzmann transport (10 atoms, 7 bands, 7,281 irreducible k-points): 2.6 min on 32 vCPUs (AMD EPYC).", "Together these used 2.6 vCPU-hours."]}}